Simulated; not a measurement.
{"material": "amorphous Al₃₈Ca₃₄Si₂₈ oxide", "family": "silicate glasses and oxynitrides", "design": {"base": "Al", "second": "Si", "second_percent": 28, "third": "Ca", "third_percent": 34, "fourth": null, "fourth_percent": 0, "nitrogen": 0}, "nominal_atomic_percent": {"Al": 15.38, "Ca": 13.77, "O": 59.51, "Si": 11.34}, "method": "The learned potential PET-MAD-S 1.6 cooled 6 melts of about 102 atoms (starting temperature 3600 to 4300 K) at 79 to 96 K/ps, with its pressure corrected to DFT's, to 45% of their starting temperature, and then to 300 K in a few ps. r²SCAN+rVV10 then relaxed each glass's atoms and volume at 0 K. Springs kept the hot anions from pairing. So fast a quench leaves more disorder than a real glass has, and the composition may really crystallise or unmix. VASP then calculated the cells in r²SCAN+rVV10 at one k-point, without spin. A cell counts as relaxed if no force is over 0.15 eV/Å. A learned potential proposes how the ions follow a strain or a field, and directions in which it slides are pinned. That can leave one cell's modulus a fifth too high. The moduli are Voigt's averages, an upper bound. Neighbours are counted within 1.32 times the cation's usual distance to its three nearest anions, and their means are over the cations. The mean bond length averages each kind of bond's median. The formation energy is from the elements' crystals and molecules, whose runs had their own cutoff and k-meshes, with no correction. The electrons' responses are plain r²SCAN's. The spectrum is of independent electrons on a finer mesh, with the empty bands raised by HSE06's shift. Tauc's line is fitted where α is 30,000 to 200,000 per cm, and no gap is given where it ends well below the cells' lowest transitions. The index is at 633 nm, from ε∞ in a finite field, with that spectrum's dispersion.", "check_against_measurements": {"summary": "Against measurements on dense films and bulk glasses of oxides and oxynitrides, this method's mean error, and its root-mean-square error in a change, were: density 1% low and 5% (45 cases); Young's modulus 18% low and 21% (29 cases); index 1% high and 3% (34 cases); dielectric constant κ 3% low and 37% (76 cases); Tauc gap 13% low and 23% (31 cases, and 1 with no value). Over amorphous materials of all sorts, they were 1% high and 2% for 50 bond lengths, and 1% high and 13% for 53 coordination numbers. No formation energy or thermal conductivity was compared.", "properties": {"density": {"bar": "met", "least_change_taken_as_resolved": "12%"}, "Young's modulus": {"bar": "missed, with an error in a change of 21% (23% among films), against a bar of 11% and 64% for predicting no change", "least_change_taken_as_resolved": "26%"}, "refractive index": {"bar": "missed, with an error in a change of 4.1% among films, against a bar of 3.5% and 19% for predicting no change", "least_change_taken_as_resolved": "7%"}, "dielectric constant κ": {"bar": "missed, with an error in a change of 37% (45% among films), against a bar of 15% and 90% for predicting no change", "least_change_taken_as_resolved": "45%"}, "Tauc gap": {"bar": "missed, with an error in a change of 23%, against a bar of 9% and 39% for predicting no change", "least_change_taken_as_resolved": "26%"}, "mean bond length": {"bar": "missed, with an error in a change of 2.7% among films, against a bar of 2% and 22% for predicting no change", "least_change_taken_as_resolved": "4%"}, "mean coordination number": {"bar": "missed, with an error in a change of 13% (15% among films), against a bar of 10% and 69% for predicting no change", "least_change_taken_as_resolved": "17%"}}}, "density_g_per_cm3": {"mean": 2.825, "standard_error": 0.02, "cells": 6}, "youngs_modulus_gpa": {"mean": 83.619, "standard_error": 2.727, "cells": 6}, "refractive_index": {"mean": 1.638, "standard_error": 0.007, "cells": 4}, "static_dielectric_constant": {"mean": 8.354, "standard_error": 0.443, "cells": 4}, "tauc_gap_ev": {"mean": 6.09, "standard_error": 0.121, "cells": 4}, "mean_coordination": {"mean": 4.814, "standard_error": 0.024, "cells": 6}, "mean_bond_length_angstrom": {"mean": 2.007, "standard_error": 0.007, "cells": 6}, "formation_energy_ev_per_atom": {"mean": -3.231, "standard_error": 0.007, "cells": 6}, "reuss_lower_bound_on_youngs_modulus_gpa": 64.395, "neighbours": {"Al": {"O": {"number": 4.234, "median_distance_angstrom": 1.771}}, "Ca": {"O": {"number": 6.107, "median_distance_angstrom": 2.393}}, "O": {"Al": {"number": 1.096, "median_distance_angstrom": 1.771}, "Ca": {"number": 1.413, "median_distance_angstrom": 2.393}, "Si": {"number": 0.766, "median_distance_angstrom": 1.633}}, "Si": {"O": {"number": 4.029, "median_distance_angstrom": 1.633}}}, "spectrum": {"note": "Near and below the gap it includes the defect states that so fast a quench leaves.", "photon_energy_ev": [5.1, 5.6, 6.1, 6.6, 7.1, 7.6, 8.1, 8.6, 9.1], "epsilon_2": [0.0, 0.017, 0.041, 0.118, 0.244, 0.472, 0.852, 1.329, 1.841]}, "notes_on_the_results": {"remarks": ["HSE06's highest filled and lowest empty levels at Γ, which may be a defect's, lie 5.25, 5.51, 5.25, 5.46 eV apart in the cells. It puts the six levels on each side of the gap 1.18 eV further apart, on average, than r²SCAN does.", "Tauc's line is fitted to the cells' mean r²SCAN spectrum of independent electrons, raised by that much, where α is 30,000 to 200,000 cm⁻¹. α first reaches 10,000 cm⁻¹ at 6.25 eV and 100,000 cm⁻¹ at 7.65 eV.", "The cells' own indices are 1.644, 1.623, 1.654, 1.629, and those cells' mean density is 2.832 g/cm³."]}, "run_times": ["melt and quench on the learned potential PET-MAD-S 1.6 (with VASP's single points, to correct its pressure), 6 runs (96 to 104 atoms): 3,024 to 3,681 s each on 4 vCPUs (Intel Xeon).", "r²SCAN+rVV10 relaxation in VASP, 6 runs (96 to 104 atoms): 297 to 1,062 s each on 16 vCPUs (AMD EPYC, Intel Xeon).", "r²SCAN response to a field in VASP, 4 runs (96 to 104 atoms): 676 to 2,021 s each on 16 vCPUs (AMD EPYC, Intel Xeon).", "r²SCAN+rVV10 force constants in VASP, 4 runs (96 to 104 atoms): 304 to 639 s each on 16 vCPUs (AMD EPYC, Intel Xeon).", "r²SCAN+rVV10 elastic constants in VASP, 6 runs (96 to 104 atoms): 616 to 1,332 s each on 16 vCPUs (AMD EPYC, Intel Xeon).", "HSE06 levels in VASP, 4 runs (96 to 104 atoms): 137 to 198 s each on 16 vCPUs (AMD EPYC, Intel Xeon).", "r²SCAN optical spectrum in VASP, 4 runs (96 to 104 atoms): 603 to 1,067 s each on 16 vCPUs (AMD EPYC)."]}